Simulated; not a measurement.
{"formula": "MgHf4Co5", "space_group": "P4/mmm", "property": "magnetic ground state among collinear orders", "method": {"name": "r²SCAN", "program": "dft", "known_error": "On metals of V to Ni other than oxides and halides in our tests, it told rightly whether a magnet has a net moment or is an antiferromagnet in 82 of 96, made strong magnets' net moments 14% too large on average, and gave moments to 13 of 22 that have no magnetic order. Its competing phases and elements may have used any of our builds. Put on one zero, their energies agreed within 0.13 meV per atom in nine of ten, but about one magnetic run in fifty ended in another state."}, "notes": ["The moments are spins alone, and a site's is that within a sphere whose radius is about 0.4 of its atom's shortest bond.", "A label such as Hf1 counts that element's sites, in the structure's order.", "The values with spin–orbit coupling rest on a further run, with no atom moved and the spins started along c. All the others leave it out.", "r²SCAN puts the magnetic metals Cr, Fe and Co too low in energy beside many of their compounds, so one that has been made can seem unstable, most of all where that element is among its competing phases.", "Plain r²SCAN's moments in the antiferromagnetic metals that we tested were about right where the measured ones are large, but 1 to 2 μB too high where those are about 2 μB or less. Plain r²SCAN also gives moments, small or large, to many metals that have no magnetic order."], "caution": "Some of these results are doubtful; see the notes after them.", "structure": {"cell": {"a": 3.164, "c": 15.585}, "sites": [["Mg", "1a", 0, 0, 0], ["Hf", "2g", 0, 0, 0.1938], ["Hf", "2g", 0, 0, 0.3979], ["Co", "1d", 0.5, 0.5, 0.5], ["Co", "2h", 0.5, 0.5, 0.1037], ["Co", "2h", 0.5, 0.5, 0.298]], "relaxed_in": "r²SCAN", "starting_structure": "a calculated one from the Alexandria database"}, "values": {"magnetic_order": "antiferromagnetic", "kind_of_order_is_decided_in_this_method": false, "net_moment_μB_per_formula_unit": 0.0, "site_moments_μB": {"Hf1": [0.21, -0.21], "Hf2": [0.2, -0.2], "Co1": [1.43, -1.43], "Co2": [1.22, -1.22], "Co3": [1.36, -1.36]}, "with_spin_orbit": {"sizes_of_spin_moments_μB": {"Hf": 0.19, "Co": {"from": 1.22, "to": 1.45}}}, "without_it_on_the_same_k_points": {"sizes_of_spin_moments_μB": {"Hf": 0.2, "Co": {"from": 1.22, "to": 1.45}}}, "list_of_orders": [{"order": "the ground state's order (spins opposed in none of the Co2–Co3 pairs at 3.06 Å, none of the Co1–Co3 pairs at 3.14 Å and all of the Co2–Co2 pairs at 3.31 Å)", "energy_meV_per_magnetic_atom": -16.1}, {"order": "spins opposed in half of the Co2–Co3 pairs at 3.06 Å, none of the Co1–Co3 pairs at 3.14 Å and all of the Co2–Co2 pairs at 3.31 Å", "energy_meV_per_magnetic_atom": -12.7}, {"order": "spins opposed in all of the Co2–Co3 pairs at 3.06 Å, none of the Co1–Co3 pairs at 3.14 Å and all of the Co2–Co2 pairs at 3.31 Å", "energy_meV_per_magnetic_atom": -7.2}, {"order": "parallel spins", "energy_meV_per_magnetic_atom": 0}]}, "ground_state": {"method": "r²SCAN", "program": "dft", "energy_above_hull_meV_per_atom": 28}, "notes_on_the_results": {"notes": ["By their coarse meshes of k-points, the list's energies can be several meV off.", "The magnetic order is undecided, since the lowest states are too close to rank with confidence. One of them has a net moment of 2.7 μB per formula unit, and the values are for another. Spins are parallel out to 3.16 Å, and opposed in all of the Co2–Co2 pairs at 3.23 Å and in none of the Co2–Co3 pairs at 4.38 Å.", "This is the lowest state found from 31 collinear starts. The list's distances and energies, per Co, are from rougher runs with fewer k-points, on the structure relaxed from parallel spins. With the two compared states relaxed and with the full k-points, this state lies 17.9 meV per Co below parallel spins. The list leaves out further states, from +8.6 up."]}}